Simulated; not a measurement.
{"what": "The passage of one HF molecule from the gas through monolayer InSe with no defect.", "series": ["Gases through monolayer InSe with no defect (the gas changes)", "HF through openings in monolayer InSe (the opening changes)", "HF through sheets with no defect (the sheet changes)"], "method": "Plane-wave PAW DFT in VASP 6.6.1, with Gaussian smearing of 0.01 eV, and a correction of the energy for the cell's dipole. Structures, and every value that names no other method, are from r²SCAN+rVV10 on Γ alone, at its own lattice constant. Structures, paths and vibrations are on quicker settings (450 eV, coarser grids and softer datasets), and the values under energies are single points at 500 eV. At each minimum and top the next lower total moment was tried too. So was the next higher, if the free guest and the empty sheet have that much, if moments were opposed, or if the gap for turning a spin was under 1.2 eV. Where a low-lying state had two or more unpaired electrons on separate atoms, one start with those opposed was tried as well. The values of HSE06+D3(BJ), rev-vdW-DF2, RPBE+D3(0) are single points at those structures, from r²SCAN+rVV10's lowest spin state and any of another total within 0.4 eV, and not their own minima or saddles. D3 is added by the library dftd3, with no three-body term. Each value under energies includes the change that r²SCAN+rVV10 gave on a shifted 2×2 k-mesh. The periodic cell is neutral, with one guest, and the sheet free-standing, with no substrate or field. Spin is collinear, with no spin–orbit coupling. Energies are static, with no zero-point or thermal terms, except where they say so.", "search": "The learned potential PET-MAD-S 1.6 proposed the structures. It relaxed the gas from 36 random places and turns within the sheet, each at a fixed height and within 2.5 Å of the cell's middle, and from ten above it. From 5 of the lowest of those in which the gas and the sheet stayed whole, it pulled the gas out to both sides, which gave 2 whole ways through. r²SCAN+rVV10 followed the lowest from end to end, by our own optimiser: each image was relaxed across the path, with a spring to its proposed place, and the saddles of any highest humps were then converged with no spring. A saddle's order was tested only in the gas's own vibrations. Minima were relaxed in r²SCAN+rVV10 with every atom free and the cell fixed. No way was tried on which the gas comes out in pieces or changes atoms with the sheet, and reactions weren't searched for, so a lower route or minimum may exist.", "lab_check": "This kind missed four of its five marks against measurements, in r²SCAN+rVV10, one of them only for want of two rates. The barriers out of bilayer silica's cage for Ar, Kr and Xe are 1% under, 11% over and 22% over those that we infer from release temperatures on Ru (Zhong et al., Adv. Funct. Mater. 29, 1806583), so their rise from Ar to Xe is 57% too steep. Ten wells on graphene are 19% deeper in all than values scaled from graphite's, and neon's twice as deep. Three wells' heights are within 4%. Of twelve measured limits on rates through perfect sheets, ten are met, and for two we have no rate. We found no measured barrier for a known vacancy, boundary or hole, so those are unchecked.", "known_errors": "The search can miss a lower path or minimum. Eight random cases were searched again, harder and from another seed: seven gave the same within 2 meV, and one a top 16% higher. In cells 1.8 times as large, three cases on graphene and h-BN had tops and wells within 7%. The other functionals are at the main one's lattice constant, so part of their spread is strain. In graphene and h-BN, RPBE gains about 0.8 eV for each Å by which the sheet's bonds lengthen in all, which can be most of a low barrier, and rev-vdW-DF2 a third of that. On the chalcogenides that turns the relaxations' noise into up to 0.01 eV, or all of helium's well. ", "definitions": "Energies count from the free, relaxed gas and the empty sheet, unless they say otherwise. The path runs from above the sheet to below it. A height is that of the gas's centre of mass over the sheet's middle plane, as that lies about the opening. A well is a minimum in which the gas is whole, and none of its atoms lies within 1.2 times their covalent radii's sum of one of the sheet's. A minimum that fails that test counts as bonded, but for a noble gas's. The energy that is simply called the well's is that of the lowest before the path's first hump, or where the faces are alike, of any deeper one after its last, whose mirror image would come first. One within the opening is any between the first and last humps, and can lie outside the sheet. The contacts are the shortest, and the tightest for the atoms' covalent radii, and needn't be whole shells. An element's widening is the mean move, away from the gas and within the sheet's plane, of its atom that is nearest to the gas and any up to 0.3 Å further. A tilt is the angle of the line from its F to its H from the upward normal.", "empty_sheet": {"cell": "In32Se32", "lattice_constant_A": 4.01, "faces_are_alike": true, "widest_straight_channel_radius_to_the_nuclei_A": 2.31, "cell_moment_muB": 0, "gap_between_the_cells_levels_at_Γ_eV": {"r²SCAN+rVV10": 2.15, "HSE06+D3(BJ)": 2.51}}, "free_gas": {"bonds_A": ["F–H 0.928"], "moment_muB": 0}, "outcome": "On the way one of the gas's own bonds stretches to 2.6 Å, and then forms again.", "energies": {"top_over_the_free_gas_eV": {"r²SCAN+rVV10": 1.43, "HSE06+D3(BJ)": 1.6, "rev-vdW-DF2": 1.45, "RPBE+D3(0)": 1.69}, "well_over_the_free_gas_eV": {"r²SCAN+rVV10": -0.17, "HSE06+D3(BJ)": -0.167, "rev-vdW-DF2": -0.148, "RPBE+D3(0)": -0.134}, "top_over_the_well_eV": {"r²SCAN+rVV10": 1.6, "HSE06+D3(BJ)": 1.77, "rev-vdW-DF2": 1.6, "RPBE+D3(0)": 1.83}}, "agreement": {"top_over_the_free_gas": "The 4 functionals span 0.26 eV (18% of r²SCAN+rVV10's value), and agree on the sign.", "well_over_the_free_gas": "The 4 functionals span 0.036 eV (21% of r²SCAN+rVV10's value), and agree on the sign."}, "the_gas's_vibrations_per_cm": {"about": "Harmonic, with the sheet held still, and negative where imaginary. Those under about 100 are within the noise.", "free": [4121], "at_the_top": [200, 463, 832, 890, 1263], "along_the_path": -109}, "what_zero_point_energy_would_add_to_the_top_eV": -0.029, "rates": {"about": "Passages a second through one opening, from the gas at 1 bar, by harmonic transition-state theory with no tunnelling: the prefactor times exp(−top/kT). The prefactor has the ideal gas's free energy, and its vibrations and zero-point energy, free and at the top, with the sheet held still and soft or imaginary modes taken as at least 50 cm⁻¹. It counts one saddle, however many alike there are, and assumes that the opening is empty, so it's rough, by a factor of ten or more. A method whose rate would exceed that at which the gas arrives at the channel is left out.", "at_25_C": {"the_gas's_entropy_J_per_mol_K": 174, "log10_of_arrivals_per_s": 8.8, "log10_of_the_prefactor_per_s": 6.0, "log10_of_the_rate_per_s": {"r²SCAN+rVV10": -18.2, "HSE06+D3(BJ)": -21.0, "rev-vdW-DF2": -18.5, "RPBE+D3(0)": -22.6}, "spread_in_decades": 4.4}, "at_400_C": {"the_gas's_entropy_J_per_mol_K": 198, "log10_of_arrivals_per_s": 8.6, "log10_of_the_prefactor_per_s": 5.4, "log10_of_the_rate_per_s": {"r²SCAN+rVV10": -5.3, "HSE06+D3(BJ)": -6.6, "rev-vdW-DF2": -5.4, "RPBE+D3(0)": -7.2}, "spread_in_decades": 1.9}}, "well_before_the_top": {"height_A": 5.26, "tilt_degrees": 129, "own_bonds_A": ["F–H 0.940"], "closest_contacts_A": ["H to Se 2.37"], "bader_charge_e": -0.05, "largest_move_of_a_sheet_atom_A": 0.07, "cell_moment_muB": 0, "gap_between_the_cells_levels_at_Γ_eV": {"r²SCAN+rVV10": 2.14, "HSE06+D3(BJ)": 2.51}}, "top_of_the_path": {"height_A": 2.76, "tilt_degrees": 71, "own_bonds_A": ["F–H 1.142"], "closest_contacts_A": ["H to Se 1.66", "F to In 2.16"], "bader_charge_e": -0.3, "widening_A": {"Se": 1.05, "In": 0.38}, "largest_move_of_a_sheet_atom_A": 1.32, "sheet_bonds_opened": ["In–Se from 2.65 to 4.46 Å"], "cell_moment_muB": 0, "gap_between_the_cells_levels_at_Γ_eV": {"r²SCAN+rVV10": 2.09, "HSE06+D3(BJ)": 2.47}, "energy_of_deforming_the_sheet_alone_eV": 2.08}, "path": {"about": "In r²SCAN+rVV10 on the quicker settings and the coarser mesh, with the smearing's entropy. Here energies count from the first image, in which the gas is already near the sheet, at about -0.09 eV from the free gas. The images include the saddles that were climbed. The others are only roughly relaxed, on springs, and can lie a few per cent over those. Of two humps that mirror each other only one was climbed. ", "images_height_A": [6.22, 5.0, 3.84, 2.76, 1.96, 1.37, 2.55, 3.5, 4.43, 3.85, 2.99, 1.92, 0.85, 0.38, 0.26, 0.25, -0.47, -1.0, -1.99, -3.0, -3.87, -5.01, -6.22], "images_eV": [0.0, -0.09, 0.7, 1.36, 0.67, 0.37, 1.29, 1.17, 0.11, 0.65, 1.34, 0.65, 0.3, 0.61, 0.51, 0.45, 0.61, 0.29, 0.68, 1.34, 0.65, -0.09, 0.0], "images_tilt_degrees": [130, 119, 96, 71, 33, 24, 51, 95, 98, 98, 79, 31, 28, 46, 79, 119, 141, 154, 148, 101, 84, 58, 55], "saddles": [{"height_A": 2.76, "eV": 1.36}]}, "structures": {"about": "Cartesian positions in Å, from r²SCAN+rVV10, of the guest and then of 24 of the sheet's atoms about its way.", "cell": [[16.041, 0.0, 0.0], [-8.021, 13.892, 0.0], [0.0, 0.0, 19.0]], "empty": ["In 0.00 2.32 1.39", "In 0.00 2.31 -1.39", "Se 2.00 1.16 2.68", "Se 2.01 1.16 -2.68", "Se 0.00 4.63 2.68", "Se 0.00 4.63 -2.68", "In 2.01 -1.16 1.39", "In 2.01 -1.16 -1.39", "Se 4.01 -2.32 2.68", "Se 4.01 -2.32 -2.68", "In 4.01 2.32 1.39", "In 4.01 2.31 -1.39", "Se -4.01 -2.32 2.68", "Se -4.01 -2.32 -2.68", "In -4.01 2.32 1.39", "In -4.01 2.32 -1.39", "Se -2.01 1.16 2.68", "Se -2.01 1.16 -2.68", "In 0.00 -4.63 1.39", "In 0.00 -4.63 -1.39", "In -2.01 -1.16 1.39", "In -2.01 -1.16 -1.39", "Se 0.00 -2.32 2.68", "Se 0.00 -2.32 -2.68"], "well_before_the_top": ["F 0.37 2.03 5.28", "H 1.01 1.68 4.69", "In -0.03 2.33 1.39", "In -0.01 2.32 -1.39", "Se 2.02 1.15 2.61", "Se 2.00 1.16 -2.67", "Se 0.00 4.63 2.70", "Se 0.00 4.63 -2.68", "In 2.00 -1.20 1.37", "In 2.00 -1.17 -1.41", "Se 4.01 -2.32 2.68", "Se 4.01 -2.32 -2.69", "In 4.05 2.34 1.37", "In 4.02 2.32 -1.40", "Se -4.01 -2.31 2.68", "Se -4.01 -2.31 -2.68", "In -4.00 2.31 1.40", "In -4.01 2.31 -1.38", "Se -2.01 1.15 2.70", "Se -2.01 1.16 -2.68", "In 0.00 -4.63 1.39", "In 0.00 -4.63 -1.39", "In -2.01 -1.15 1.39", "In -2.01 -1.16 -1.39", "Se 0.00 -2.32 2.69", "Se -0.01 -2.32 -2.69"], "top_of_the_path": ["F 0.34 1.22 2.85", "H 1.42 1.17 3.22", "In -0.52 2.46 1.31", "In -0.07 2.32 -1.43", "Se 3.01 0.71 3.41", "Se 2.00 1.15 -2.52", "Se -0.06 4.63 2.69", "Se -0.01 4.62 -2.72", "In 2.20 -1.13 1.69", "In 2.04 -1.12 -1.13", "Se 4.20 -2.54 2.70", "Se 3.96 -2.27 -2.56", "In 4.09 2.25 1.59", "In 3.99 2.31 -1.21", "Se -4.02 -2.32 2.66", "Se -3.99 -2.32 -2.69", "In -4.27 2.38 1.17", "In -4.12 2.35 -1.58", "Se -2.43 1.23 2.60", "Se -2.05 1.15 -2.74", "In 0.01 -4.55 1.44", "In 0.00 -4.60 -1.35", "In -2.02 -1.10 1.41", "In -2.03 -1.13 -1.36", "Se 0.00 -2.22 2.74", "Se 0.07 -2.24 -2.54"]}, "run_times": ["r²SCAN+rVV10 relaxations of the perfect sheet's unit in VASP, at eight lattice constants (4 atoms): 684 s on 32 vCPUs (Intel Xeon).", "r²SCAN+rVV10 relaxation in VASP, with any trials of other spin states, 5 runs (64 to 66 atoms): 241 to 1,740 s each on 32 vCPUs (AMD EPYC, Intel Xeon).", "r²SCAN+rVV10 relaxation in VASP, with any trials of other spin states (2 atoms): 159 s on 8 vCPUs (Intel Xeon).", "a search for resting places and paths, by the learned potential PET-MAD-S 1.6 (66 atoms): 1,292 s on 8 vCPUs (AMD EPYC).", "r²SCAN+rVV10 relaxation of one image across its path, in VASP, 23 runs (66 atoms): 357 to 1,503 s each on 16 vCPUs (AMD EPYC, Intel Xeon).", "r²SCAN+rVV10 search for a saddle in VASP, with the guest's vibrations and any trials of other spin states there, 3 runs (66 atoms): 1,051 to 1,627 s each on 32 vCPUs (AMD EPYC).", "single points in VASP, with any trials of other spin states, by r²SCAN+rVV10, rev-vdW-DF2, RPBE+D3(0), 3 runs (64 to 66 atoms): 2,716 to 3,706 s each on 16 vCPUs (AMD EPYC, Intel Xeon).", "single points in VASP, with any trials of other spin states, by r²SCAN+rVV10, HSE06+D3(BJ), 3 runs (64 to 66 atoms): 1,043 to 1,998 s each on 32 vCPUs (AMD EPYC, Intel Xeon).", "single points in VASP, with any trials of other spin states, by r²SCAN+rVV10 (64 atoms): 524 s on 16 vCPUs (Intel Xeon).", "the guest's vibrations by finite differences, in r²SCAN+rVV10, in VASP (2 atoms): 469 s on 8 vCPUs (AMD EPYC).", "single points in VASP, with any trials of other spin states, by r²SCAN+rVV10, rev-vdW-DF2, RPBE+D3(0) (2 atoms): 378 s on 8 vCPUs (Intel Xeon).", "single points in VASP, with any trials of other spin states, by r²SCAN+rVV10, HSE06+D3(BJ) (2 atoms): 240 s on 8 vCPUs (AMD EPYC).", "single points in VASP, with any trials of other spin states, by r²SCAN+rVV10 (2 atoms): 62 s on 8 vCPUs (AMD EPYC)."]}